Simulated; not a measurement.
{"formula": "EuYCuSeS2", "space_group": "Cmcm", "property": "magnetic ground state among collinear orders", "method": {"name": "r²SCAN", "program": "dft", "known_error": "On compounds whose moments are Eu's in our tests, it told rightly whether a magnet has a net moment or is an antiferromagnet in 40 of 65, gave a net moment to 25 of the 51 antiferromagnets, and gave moments to all 6 that have no magnetic order. Its competing phases and elements may have used any of our builds. Put on one zero, their energies agreed within 0.13 meV per atom in nine of ten, but about one magnetic run in fifty ended in another state."}, "notes": ["The moments are spins alone, and a site's is that within a sphere whose radius is about 0.4 of its atom's shortest bond.", "r²SCAN can make the volume of a compound of divalent Eu 5% too small.", "r²SCAN puts europium's filled 4f states too high, so the real gap may be much wider than r²SCAN's."], "caution": "Some of these results are doubtful; see the notes after them.", "values": {"magnetic_order": "ferromagnetic", "kind_of_order_is_decided_in_this_method": false, "net_moment_μB_per_formula_unit": 7.0, "magnetisation_T": 0.6, "site_moments_μB": {"Eu": 6.85}, "list_of_orders": [{"order": "spins opposed in none of the Eu–Eu pairs at 3.94 Å, half at 5.63 Å and none at 6.84 Å", "energy_meV_per_magnetic_atom": 0.0}, {"order": "parallel spins", "energy_meV_per_magnetic_atom": 0}, {"order": "spins opposed in none of the Eu–Eu pairs at 3.94 Å, all at 5.63 Å and none at 6.84 Å", "energy_meV_per_magnetic_atom": 0.1}, {"order": "spins opposed in none of the Eu–Eu pairs at 3.94 Å, none at 5.63 Å and all at 6.84 Å", "energy_meV_per_magnetic_atom": 1.0}, {"order": "spins opposed in all of the Eu–Eu pairs at 3.94 Å, half at 5.63 Å and half at 6.84 Å", "energy_meV_per_magnetic_atom": 6.3}]}, "structure": {"cell": {"a": 3.943, "b": 13.091, "c": 10.51}, "sites": [["Eu", "4c", 0, 0.2352, 0.25], ["Y", "4a", 0, 0, 0], ["Cu", "4c", 0, 0.5262, 0.25], ["Se", "4c", 0, 0.9124, 0.25], ["S", "8f", 0, 0.3669, 0.5752]], "relaxed_in": "r²SCAN", "starting_structure": "a calculated one from the Open Quantum Materials Database"}, "ground_state": {"method": "r²SCAN", "program": "dft", "energy_above_hull_meV_per_atom": 18}, "notes_on_the_results": {"notes": ["By their coarse meshes of k-points, the list's energies can be several meV off.", "The magnetic order is undecided, since the lowest states are too close to rank with confidence. One of them has opposed spins and no net moment, and the values are for another.", "This is the lowest state found from eight collinear starts. The list's distances and energies, per Eu, are from rougher runs with fewer k-points, on the structure relaxed from parallel spins. The list leaves out further states, from +1.1 up."]}}